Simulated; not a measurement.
{"formula": "TlCoCrF6", "space_group": "Cm", "property": "magnetic ground state among collinear orders", "method": {"name": "r²SCAN+U (U = 2.3 eV on Co and 1 eV on Cr)", "program": "dft", "known_error": "On oxides and halides with a U in our tests, it told rightly whether a magnet has a net moment or is an antiferromagnet in 158 of 184, missed measured ordered moments by 0.3 μB on average, and gave an order to 10 of 11 that really have none. Its competing phases and elements may have used any of our builds. Put on one zero, their energies agreed within 0.13 meV per atom in nine of ten, but about one magnetic run in fifty ended in another state."}, "notes": ["The moments are spins alone, and a site's is that within a sphere whose radius is about 0.4 of its atom's shortest bond.", "A label such as Cr2 counts that element's sites, in the structure's order.", "The values with spin–orbit coupling rest on a further run, with no atom moved and the spins started along c. All the others leave it out.", "In our tests on five chlorides and bromides, the gap in r²SCAN with a U was up to 1.5 eV too narrow. We have tested no fluoride, whose gap may be several eV too narrow.", "With a U, an order of the d orbitals can distort a crystal far more than it really does."], "caution": "Some of these results are doubtful; see the notes after them.", "values": {"magnetic_order": "ferrimagnetic", "kind_of_order_is_decided_in_this_method": false, "net_moment_μB_per_formula_unit": 0.0, "site_moments_μB": {"Co": 2.64, "Cr2": -2.38, "Cr1": -2.38, "F1": 0.06, "F4": 0.06}, "with_spin_orbit": {"sizes_of_spin_moments_μB": {"Co": 2.64, "Cr": 2.38}}, "without_it_on_the_same_k_points": {"sizes_of_spin_moments_μB": {"Co": 2.64, "Cr": 2.38}}, "list_of_orders": [{"order": "the ground state's order (spins opposed in none of the Co–Co pairs at 3.61 Å, none of the Cr–Cr pairs at 3.64 Å, all of the Co–Cr pairs at 3.66 Å and none of the Cr–Cr pairs at 6.35 Å)", "energy_meV_per_magnetic_atom": -5.3}, {"order": "spins opposed in none of the Co–Co pairs at 3.61 Å, half of the Cr–Cr pairs at 3.64 Å, 3/4 of the Co–Cr pairs at 3.66 Å and half of the Cr–Cr pairs at 6.35 Å", "energy_meV_per_magnetic_atom": -5.0}, {"order": "spins opposed in none of the Co–Co pairs at 3.61 Å, all of the Cr–Cr pairs at 3.64 Å, half of the Co–Cr pairs at 3.66 Å and all of the Cr–Cr pairs at 6.35 Å", "energy_meV_per_magnetic_atom": -4.8}, {"order": "parallel spins", "energy_meV_per_magnetic_atom": 0}]}, "structure": {"cell": {"a": 12.681, "b": 7.318, "c": 7.312, "beta": 125.04}, "sites": [["Tl", "2a", 0, 0, 0], ["Tl", "2a", 0.1884, 0, 0.6877], ["Co", "4b", 0.343, 0.2496, 0.4388], ["Cr", "2a", 0.5928, 0, 0.4441], ["Cr", "2a", 0.5934, 0, 0.9446], ["F", "2a", 0.2613, 0, 0.3819], ["F", "2a", 0.534, 0, 0.1355], ["F", "2a", 0.6522, 0, 0.7532], ["F", "2a", 0.9243, 0, 0.537], ["F", "4b", 0.2119, 0.3103, 0.1133], ["F", "4b", 0.2175, 0.3155, 0.5204], ["F", "4b", 0.4685, 0.1842, 0.7714], ["F", "4b", 0.474, 0.19, 0.3751]], "relaxed_in": "r²SCAN+U (U = 2.3 eV on Co and 1 eV on Cr)", "starting_structure": "a calculated one from the Alexandria database"}, "ground_state": {"method": "r²SCAN+U", "program": "dft", "energy_above_hull_meV_per_atom": 6}, "notes_on_the_results": {"notes": ["By their coarse meshes of k-points, the list's energies can be several meV off.", "The crystal's structure is within 0.1 Å of space group Ima2.", "The crystal's relaxation began in space group Imma with 18 atoms in the primitive cell, and didn't keep that symmetry.", "The magnetic order is undecided, since the lowest states are too close to rank with confidence. One of them has a net moment of 3.0 μB per formula unit, and the values are for another. Spins are opposed in all of the Co–Cr1 pairs at 3.64 Å and in all of the Co–Cr2 pairs at 3.65 Å. The pairs that F bridges at over 140° are Cr–F–Cr at 3.66 Å (143°), all parallel.", "This is the lowest state found from 15 collinear starts. The list's distances and energies, per Co or Cr atom, are from rougher runs with fewer k-points, on the structure to which parallel spins first relaxed. With the two compared states relaxed and with the full k-points, this state lies 5.5 meV per Co or Cr atom below parallel spins. The gap depends on the order: in r²SCAN+U and on the same k-points, another state, with a net moment of 3.0 μB per formula unit, has a gap that is 0.41 eV wider. The list leaves out further states, from −4.1 up.", "Parallel spins gain 15.9 meV per Co or Cr atom by a distortion that changes the crystal's symmetry, to which an opposed order led, and the comparison allows for that.", "The electrons with a U may settle in several states, and this is the lowest that a search found in this cell. The orbitals with a U have less symmetry than the starting structure, and the atoms were free to follow. A run that starts from free atoms' orbitals, with high parallel spins, ends instead in another insulating state. That lies 3 meV per atom above the lowest state that a search of the orbitals finds, with both on a starting guess that a learned potential had relaxed and DFT hadn't."]}}